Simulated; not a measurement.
{"formula": "Y2Se", "space_group": "Cmcm", "property": "electric field gradients and quadrupole couplings", "method": {"name": "r²SCAN+rVV10", "program": "dft", "known_error": "In our tests on 74 crystals, 83 quadrupole couplings of various elements lay typically 10% from the measured ones, and within 25% four times in five, though small ones can be far off."}, "notes": ["The gradients are for atoms at rest. Vzz is the tensor's principal value of largest size. A site's number counts its element's sites in the structure's order."], "caution": "Some of these results are doubtful; see the notes after them.", "values": {"sites": {"Y1": {"Vzz_1e21_V_per_m2": 6.59, "asymmetry": 0.72}, "Y2": {"Vzz_1e21_V_per_m2": 4.13, "asymmetry": 0.3}, "Se": {"Vzz_1e21_V_per_m2": 2.13, "asymmetry": 0.76, "Vzz_axis": "along c (towards a neighbouring Y)"}}}, "structure": {"cell": {"a": 3.864, "b": 14.848, "c": 5.774}, "sites": [["Y", "4c", 0, 0.0543, 0.25], ["Y", "4c", 0, 0.3394, 0.25], ["Se", "4c", 0, 0.6957, 0.25]], "relaxed_in": "r²SCAN+rVV10", "starting_structure": "a calculated one from the Alexandria database"}, "ground_state": {"method": "r²SCAN+rVV10", "program": "dft", "energy_above_hull_meV_per_atom": 13, "magnetic_order": "none"}, "notes_on_the_results": {"notes": ["By Löwdin's projections, Se's p orbital along the axis of Vzz holds 1.56 electrons, and the two across it 1.57 each on average. These counts move charge from anions to cations, so they compare only between sites with like neighbours, and to about 0.03 electron. In our tests an imbalance of under 0.2 electron followed the gradient poorly.", "At Y1 and Y2, a coarser mesh of k-points may change the gradient by up to a quarter, or by 0.04 × 10²¹ V/m² where it is small."]}, "run_times": {"this_property": ["r²SCAN+rVV10 single point with electric field gradients, 2 runs (6 atoms): 12 s (1,296 k-points) and 16 s (2,352 k-points) on 16 vCPUs (AMD EPYC).", "r²SCAN+rVV10 single point (6 atoms, 560 k-points): 30 s on 4 vCPUs (AMD EPYC).", "Together these used 9.5 vCPU-minutes."]}}